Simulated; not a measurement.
{"title": "Dissociative adsorption, on bare Rh(111): TiCl₄ dissociates at its bond to Cl", "sort": "dissociative adsorption", "process": "Steps of this sort occur in chemical vapour and atomic layer deposition. These molecules and this surface are one of many combinations that were calculated for comparison, and need not be a working process.", "equation": "TiCl₄ → TiCl₃* + Cl*", "notation": "A star marks what is bound to the surface.", "surface": "bare Rh(111)", "molecules": ["TiCl₄, titanium tetrachloride"], "series": [{"series": "on several surfaces: TiCl₄ dissociates at its bond to Cl", "what_changes": "the surface", "here": "bare Rh(111)"}, {"series": "on bare Rh(111): MCl₄ dissociates at its bond to Cl", "what_changes": "the central atom M", "here": "Ti"}, {"series": "on bare Rh(111): TiL₄ dissociates at its bond to L", "what_changes": "the ligand L", "here": "Cl"}, {"series": "on bare Rh(111): TiCl₄ loses one Cl after another, the first as it arrives from the gas", "what_changes": "the number of ligands already lost", "here": 0}], "method": {"slab": "The slab was cut from the bulk crystal, with 4 atomic layers. The lowest 2 are held at the bulk's places. The cell has r²SCAN+rVV10's own lattice constants. For this record DFT relaxed all but the 32 held atoms of the slab's 64 (Rh₆₄), in a periodic cell of 10.71 by 10.71 Å at 120° (0.99 nm²) that is 25 Å high.", "dft": "Plane-wave PAW DFT in our DFT code, with a cutoff of 510 eV (around which the plane waves fade out), a 3×3 mesh of k-points centred on Γ, Gaussian smearing of 0.2 eV and a dipole correction. Each gas is one molecule in a box, at the same cutoff. Structures were converged on r²SCAN+rVV10's own forces, to 0.03 eV/Å unless a doubt says otherwise, by our optimiser, in which a learned potential only chooses the next point. Each energy is then a single point with a search for lower electronic states, magnetic ones included. That search keeps the metal's magnetic order. The values in rev-vdW-DF2 and RPBE are such single points on r²SCAN+rVV10's structures, and not those methods' own minima or saddles. RPBE has no dispersion term, so can put a state that dispersion binds, as it does a large adsorbed molecule, far too high.", "search": "Paths were searched with the potential PET-MAD (PET-MAD-S 1.6, learned from r²SCAN without spin), with D3(BJ) added. From 6 choices of reacting atoms it relaxed 218 poses with the bonds half made, tried to climb from 32 of them to saddles, and drove the bonds from 20 other starts, and found 42 paths, repeats included. The choices were of these sorts: over one Rh atom; with the molecule's Ti brought to a Rh atom bonded to nine Rh, and its Cl to a Rh atom bonded to nine Rh; with only the ligand brought to a Rh atom bonded to nine Rh. A second learned potential made 181 further searches for saddles and relaxed 200 poses of the adsorbed gas. 11 of the lowest paths were then tried in DFT. The record gives one that runs downhill from the gas if there is one, and otherwise the lowest, preferring those without side reactions. Each saddle has a negative curvature in DFT, and was followed down on both sides. A lower path, or another reaction altogether, may exist. Any barrier between the gas and the path's start wasn't searched for in DFT.", "zero_point_terms": "They are harmonic, from the vibrations of 7 atoms at and around the reacting bonds, with all the others held. Each is for r²SCAN+rVV10's own states, and needn't suit a method whose value is between others.", "warnings": "The optimiser's points go through the program's interface for dynamics, which can warn of a trajectory's energy whenever the search jumps to an unrelated structure. A real change of electronic state at a given structure shows against its single point, and is then listed as a doubt."}, "known_errors": ["This sort of step missed our check against measurements. Against 10 barriers from the gas to the dissociation of H₂, CH₄ and NH₃ on elemental metals, derived from experiments, r²SCAN+rVV10 was off by 0.34 eV on average (55% of their mean size), and too low in 9. Of 24 differences over 0.3 eV between those cases, r²SCAN+rVV10 had the right sign in 24, and was off by 0.26 eV (35%) on average. Most of the references are for a rigid face, where ours relaxes. That of H₂ on Ru is on the way in from the gas, where ours is a later saddle. No precursor was checked.", "In 97 random steps of this kind, searched with one potential, a second search with twice the tries found a path more than 0.1 eV lower, or one with no barrier, in 16, where barriers averaged 0.9 eV. Three slower ones hadn't ended, and neither search can find a mechanism that wasn't among its routes.", "On our structures, mostly of non-metals, VASP's single points repeated 133 of r²SCAN+rVV10's barriers to 0.008 eV on average (1% of their mean size), and 159 reaction energies to 0.012 eV (1%). A finer k-mesh moved such values by under 0.01 eV on average (under 1%), and by 0.17 eV at most.", "Energies are electronic ones, extrapolated to no smearing, with no zero-point, thermal or entropy terms and no spin–orbit coupling. They hold for this slab and coverage, and the slab's size wasn't varied for this case."], "doubts": ["Some of these results are doubtful; see the notes after them."], "reacting_bonds": {"site_and_mechanism": "with the molecule's Ti brought to a Rh atom bonded to nine Rh, and its Cl to a Rh atom bonded to nine Rh", "bonds_to_break": ["Ti65–Cl66"], "pairs_that_the_search_drew_together": ["Ti65–Rh55", "Cl66–Rh56"]}, "outcome": "One saddle was found on the path.", "values": [{"quantity": "barrier", "definition": "The energy of the saddle less that of the path's start.", "eV": {"r²SCAN+rVV10": 0.19, "rev-vdW-DF2": 0.14, "RPBE": -0.12}, "agreement": "The slab's 2 methods with dispersion span 0.05 eV, or 26% of r²SCAN+rVV10's value. RPBE, without dispersion, has the opposite sign to r²SCAN+rVV10.", "zero_point_term_to_add_eV": {"r²SCAN+rVV10": 0.0}}, {"quantity": "saddle's energy from the gas", "definition": "The energy of the saddle less that of the reactants apart. It's negative where the saddle lies below the gas's level.", "eV": {"r²SCAN+rVV10": -2.77, "rev-vdW-DF2": -2.2, "RPBE": -0.38}, "agreement": "The slab's 2 methods with dispersion agree on the sign, and span 0.57 eV, or 21% of r²SCAN+rVV10's value. RPBE, without dispersion, has the same sign as r²SCAN+rVV10.", "zero_point_term_to_add_eV": {"r²SCAN+rVV10": 0.0}}, {"quantity": "reverse barrier", "definition": "The energy of the saddle less that of the path's end.", "eV": {"r²SCAN+rVV10": 0.23, "rev-vdW-DF2": 0.23, "RPBE": 0.22}, "agreement": "The slab's 2 methods with dispersion span 0.00 eV, or 0% of r²SCAN+rVV10's value.", "zero_point_term_to_add_eV": {"r²SCAN+rVV10": -0.01}}, {"quantity": "largest rise", "definition": "Each method's own largest rise from one state to a later one, between the reactants and the products, among the states that it calculated. In r²SCAN+rVV10 it's from the path's start to the saddle.", "eV": {"r²SCAN+rVV10": 0.19, "rev-vdW-DF2": 0.14, "RPBE": 0.0}, "agreement": "The slab's 2 methods with dispersion span 0.05 eV, or 26% of r²SCAN+rVV10's value.", "zero_point_term_to_add_eV": {"r²SCAN+rVV10": 0.0}}, {"quantity": "adsorption energy", "definition": "The energy of the path's start less that of the reactants apart. It's negative where the gas binds, before it reacts. Only places near the reacting sites were searched.", "eV": {"r²SCAN+rVV10": -2.97, "rev-vdW-DF2": -2.34, "RPBE": -0.25}, "agreement": "The slab's 2 methods with dispersion agree on the sign, and span 0.63 eV, or 21% of r²SCAN+rVV10's value. RPBE, without dispersion, has the same sign as r²SCAN+rVV10.", "zero_point_term_to_add_eV": {"r²SCAN+rVV10": 0.0}}, {"quantity": "reaction energy", "definition": "The energy of the path's end less that of the reactants apart. It's negative where the step releases energy. The product is the minimum in which this path ends, and may not be the lowest.", "eV": {"r²SCAN+rVV10": -3.0, "rev-vdW-DF2": -2.43, "RPBE": -0.6}, "agreement": "The slab's 2 methods with dispersion agree on the sign, and span 0.57 eV, or 19% of r²SCAN+rVV10's value. RPBE, without dispersion, has the same sign as r²SCAN+rVV10.", "zero_point_term_to_add_eV": {"r²SCAN+rVV10": 0.01}}], "rate_constants": {"about": "log₁₀ of rates in s⁻¹ over one saddle at one site, by harmonic transition-state theory. Each takes its method's energies, and r²SCAN+rVV10's quantum vibrations of the atoms that the zero-point terms cover, with those under 50 cm⁻¹ raised to that. The spread is that of the methods with dispersion. It isn't the whole error, since tunnelling, other paths, anharmonic motion and the other atoms' entropy are left out. None is given where a barrier is too low for the theory, or from a molecule that the method binds by under 3kT. They haven't been checked against measurements, and aren't rates of growth or etching.", "tables": [{"of": "From the path's start over the saddle. The molecule can desorb instead, so this doesn't rank gases by how readily they react.", "rates": [{"celsius": 100, "log10_per_second": {"r²SCAN+rVV10": 9.9, "rev-vdW-DF2": 10.7, "RPBE": null}, "spread_in_decades": 0.8}, {"celsius": 200, "log10_per_second": {"r²SCAN+rVV10": 10.4, "rev-vdW-DF2": 11.1, "RPBE": null}, "spread_in_decades": 0.7}, {"celsius": 300, "log10_per_second": {"r²SCAN+rVV10": 10.8, "rev-vdW-DF2": 11.3, "RPBE": null}, "spread_in_decades": 0.5}, {"celsius": 400, "log10_per_second": {"r²SCAN+rVV10": 11.1, "rev-vdW-DF2": 11.5, "RPBE": null}, "spread_in_decades": 0.4}]}, {"of": "Backwards from the path's end over the saddle.", "rates": [{"celsius": 100, "log10_per_second": {"r²SCAN+rVV10": 9.3, "rev-vdW-DF2": 9.3, "RPBE": 9.4}, "spread_in_decades": 0.0}, {"celsius": 200, "log10_per_second": {"r²SCAN+rVV10": 10.0, "rev-vdW-DF2": 10.0, "RPBE": 10.0}, "spread_in_decades": 0.0}, {"celsius": 300, "log10_per_second": {"r²SCAN+rVV10": 10.4, "rev-vdW-DF2": 10.4, "RPBE": 10.4}, "spread_in_decades": 0.0}, {"celsius": 400, "log10_per_second": {"r²SCAN+rVV10": 10.7, "rev-vdW-DF2": 10.7, "RPBE": 10.7}, "spread_in_decades": 0.0}]}]}, "notes": ["A separate search over sites and conformers found no product of this equation alone that lies more than 0.05 eV below this path's.", "In the potential, 2 of the 42 paths that were found reached the product with no saddle.", "In rev-vdW-DF2 the atoms' moments differ much from r²SCAN+rVV10's in the surface before the step, the path's start, the saddle and the path's end.", "In RPBE the atoms' moments differ much from r²SCAN+rVV10's in the surface before the step, the path's start, the saddle and the path's end."], "states": {"about": "All of these are r²SCAN+rVV10's, unless a key names another method. An atom's number is its place in the cell, and a bonded neighbour is any atom within about 1.3 times the sum of the covalent radii, which at a saddle can be a mere contact. Energies count from the surface before the step, with any arriving gas far away. An imaginary wavenumber is from DFT's curvature along a direction that the optimiser's model gave, so its size is a lower limit. Atoms' moments are Hirshfeld's. Where a molecule has no bound empty level, its LUMO is a state of its box. A d band's centre is taken from 10 eV below the Fermi level to 5 eV above. The dipole is the whole cell's, and is positive where its positive end is on top.", "in_order": [{"state": "the surface before the step", "is": "a minimum", "bonded_neighbours_Å": {"Rh55": "9 Rh at 2.66 to 2.68", "Rh56": "9 Rh at 2.66 to 2.68"}, "bader_charges_e": {"Rh55": -0.05, "Rh56": -0.05}, "moments_muB": {"cell": 0.5, "Rh55": -0.46, "Rh56": -0.46}, "work_function_eV": 5.22, "d_band_centres_from_the_fermi_level_eV": {"Rh55": -1.95, "Rh56": -1.95}, "cell's_moment_by_method_muB": {"r²SCAN+rVV10": 0.5, "rev-vdW-DF2": 0.0, "RPBE": 0.0}, "dipole_e_Å": 0.01}, {"state": "the arriving gas", "is": "a molecule of TiCl₄", "lengths_Å": {"Ti65–Cl66": 2.17}, "bonded_neighbours_Å": {"Ti65": "Cl69 2.17, Cl67 2.17, Cl68 2.17, Cl66 2.17", "Cl66": "Ti65 2.17"}, "bader_charges_e": {"Ti65": 2.03, "Cl66": -0.51}, "homo_lumo_gap_eV": {"r²SCAN+rVV10": 4.07}}, {"state": "the path's start", "is": "a minimum", "energy_eV": -2.97, "lengths_Å": {"Ti65–Cl66": 2.44, "Ti65–Rh55": 3.39, "Cl66–Rh56": 2.59}, "bonded_neighbours_Å": {"Rh55": "Cl67 2.47, 9 Rh at 2.64 to 2.75", "Rh56": "Cl66 2.59, 9 Rh at 2.64 to 2.72", "Ti65": "Rh60 2.12, Cl68 2.39, Cl67 2.39, Cl66 2.44, Cl69 2.45", "Cl66": "Ti65 2.44, Rh57 2.58, Rh56 2.59"}, "bader_charges_e": {"Rh55": 0.08, "Rh56": 0.05, "Ti65": 1.73, "Cl66": -0.56, "sum over the atoms from the gas": -0.52}, "moments_muB": {"cell": 1.88, "Rh55": -0.18, "Rh56": -0.27, "Ti65": 0.03, "Cl66": -0.02}, "work_function_eV": 5.01, "dipole_e_Å": 0.12, "other_bonds_since_the_reactants": "Rh55–Cl67, Rh57–Cl66, Rh59–Cl69, Rh60–Ti65, Rh61–Cl68 and Rh64–Cl69 formed"}, {"state": "the saddle", "is": "a saddle", "energy_eV": -2.77, "lengths_Å": {"Ti65–Cl66": 2.93, "Ti65–Rh55": 3.02, "Cl66–Rh56": 2.42}, "imaginary_wavenumber_per_cm": 98, "bonded_neighbours_Å": {"Rh55": "Cl67 2.45, 9 Rh at 2.64 to 2.78, Ti65 3.02", "Rh56": "Cl66 2.42, 9 Rh at 2.62 to 2.73", "Ti65": "Rh60 2.22, Rh55 3.02, Rh59 3.06, Cl68 2.23, Cl67 2.35, Cl69 2.35, Cl66 2.93", "Cl66": "Rh56 2.42, Rh57 2.46, Ti65 2.93"}, "bader_charges_e": {"Rh55": 0.04, "Rh56": 0.08, "Ti65": 1.79, "Cl66": -0.48, "sum over the atoms from the gas": -0.36}, "moments_muB": {"cell": 1.62, "Rh55": -0.17, "Rh56": -0.2, "Ti65": 0.03, "Cl66": -0.02}, "work_function_eV": 5.44, "dipole_e_Å": -0.12, "other_bonds_since_the_reactants": "Rh55–Cl67, Rh57–Cl66, Rh59–Ti65, Rh59–Cl69 and Rh60–Ti65 formed"}, {"state": "the path's end", "is": "a minimum", "energy_eV": -3.0, "lengths_Å": {"Ti65–Cl66": 3.89, "Ti65–Rh55": 2.87, "Cl66–Rh56": 2.46}, "bonded_neighbours_Å": {"Rh55": "Cl67 2.44, 9 Rh at 2.65 to 2.77, Ti65 2.87", "Rh56": "Cl66 2.46, 9 Rh at 2.62 to 2.74", "Ti65": "Cl68 2.22, Cl67 2.31, Cl69 2.33, Rh60 2.27, Rh59 2.70, Rh55 2.87", "Cl66": "Rh53 2.40, Rh57 2.44, Rh56 2.46"}, "bader_charges_e": {"Rh55": 0.01, "Rh56": 0.08, "Ti65": 1.77, "Cl66": -0.41, "sum over the atoms from the gas": -0.29}, "moments_muB": {"cell": 1.84, "Rh55": -0.16, "Rh56": -0.22, "Ti65": 0.02, "Cl66": -0.02}, "work_function_eV": 5.42, "dipole_e_Å": -0.11, "other_bonds_since_the_reactants": "Rh53–Cl66, Rh55–Cl67, Rh57–Cl66, Rh59–Ti65, Rh59–Cl69 and Rh60–Ti65 formed"}]}, "structures": {"about": "Positions in Å of the reacting groups and the atoms that hold them, with the vacuum along +z. The slab is periodic in its plane, so two bonded atoms may be printed a cell apart. The minima and saddles are r²SCAN+rVV10's.", "the path's start": "Rh53 2.64 6.21 12.47; Rh55 5.34 1.51 12.59; Rh56 3.99 3.87 12.53; Rh57 5.34 6.21 12.53; Rh59 8.07 1.51 12.54; Rh60 6.70 3.86 12.49; Rh61 8.06 6.22 12.59; Rh64 9.42 3.85 12.54; Ti65 6.65 3.90 14.61; Cl66 4.54 5.12 14.73; Cl67 5.50 1.85 15.02; Cl68 7.85 5.93 15.03; Cl69 8.77 2.68 14.72", "the saddle": "Rh53 2.64 6.20 12.50; Rh55 5.31 1.51 12.59; Rh56 4.00 3.86 12.51; Rh57 5.38 6.19 12.54; Rh59 8.07 1.52 12.58; Rh60 6.73 3.90 12.55; Rh61 8.06 6.20 12.50; Rh64 9.40 3.89 12.49; Ti65 6.64 3.24 14.67; Cl66 4.40 5.12 14.52; Cl67 4.96 1.65 15.01; Cl68 7.44 4.81 16.03; Cl69 8.38 1.69 14.96", "the path's end": "Rh53 2.63 6.21 12.52; Rh55 5.32 1.51 12.60; Rh56 4.00 3.85 12.51; Rh57 5.40 6.20 12.53; Rh59 8.09 1.52 12.60; Rh60 6.72 3.89 12.56; Rh61 8.05 6.19 12.50; Rh64 9.39 3.89 12.49; Ti65 6.87 2.88 14.59; Cl66 3.97 5.46 14.37; Cl67 4.97 1.63 15.02; Cl68 7.16 4.48 16.09; Cl69 8.60 1.36 14.97"}, "notes_on_the_results": {"doubts": ["In r²SCAN+rVV10 this slab is slightly lower with weak magnetic moments, which are probably an artefact of the functional."]}, "run_times": ["search for the step's paths with the learned potential PET-MAD and D3(BJ) (69 atoms): 2,267 s on 16 vCPUs (AMD EPYC).", "first guesses at the step's saddles with the learned potential PET-MAD and D3(BJ) (69 atoms): 272 s on 16 vCPUs (AMD EPYC).", "searches for saddles and their ends with a learned potential, and not DFT, 3 runs (69 atoms): 24 to 70 s each on one shared H100.", "turning groups about their bonds, with no energies: 1 s on 4 vCPUs (AMD EPYC).", "relaxations with a learned potential, and not DFT, 2 runs (69 atoms): 21 to 32 s each on one shared H100.", "checks of the proposed structures with the learned potential PET-MAD and D3(BJ), 2 runs (69 atoms): 17 to 64 s each on 8 vCPUs (AMD EPYC, Intel Xeon).", "r²SCAN+rVV10 relaxation in our DFT code, with the learned potential PET-MAD choosing the steps, 10 runs (64 to 69 atoms): 170 to 1,171 s each on 16 vCPUs (AMD EPYC, Intel Xeon).", "r²SCAN+rVV10 single point in our DFT code, with a search for lower electronic states, 13 runs (64 to 69 atoms): 392 to 2,194 s each on 16 vCPUs (AMD EPYC, Intel Xeon).", "r²SCAN+rVV10 relaxation of a molecule in our DFT code, with the learned potential PET-MAD choosing the steps (5 atoms): 15 s on 8 vCPUs (AMD EPYC).", "r²SCAN+rVV10 single point of a molecule in our DFT code, with a search for lower electronic states (5 atoms): 28 s on 8 vCPUs (AMD EPYC).", "r²SCAN+rVV10 search for saddles and their ends in our DFT code, with the learned potential PET-MAD choosing the steps (69 atoms): 11,707 s on 16 vCPUs (AMD EPYC).", "search for the lowest product with the learned potential PET-MAD and D3(BJ) (69 atoms): 194 s on 16 vCPUs (AMD EPYC).", "rev-vdW-DF2 single point of a molecule in our DFT code, with a search for lower electronic states (5 atoms): 15 s on 8 vCPUs (AMD EPYC).", "RPBE single point of a molecule in our DFT code, with a search for lower electronic states (5 atoms): 8 s on 8 vCPUs (AMD EPYC).", "rev-vdW-DF2 single point in our DFT code, with a search for lower electronic states (64 atoms): 252 s on 16 vCPUs (AMD EPYC).", "RPBE single point in our DFT code, with a search for lower electronic states (64 atoms): 229 s on 16 vCPUs (AMD EPYC).", "rev-vdW-DF2 single points on 3 structures in our DFT code, with a search for lower electronic states (69 atoms): 1,331 s on 16 vCPUs (Intel Xeon).", "RPBE single points on 3 structures in our DFT code, with a search for lower electronic states (69 atoms): 1,559 s on 16 vCPUs (Intel Xeon).", "r²SCAN+rVV10 force constants by finite differences in our DFT code, 4 runs (64 to 69 atoms): 1,072 to 14,416 s each on 16 vCPUs (AMD EPYC, Intel Xeon).", "r²SCAN+rVV10 force constants by finite differences in our DFT code (5 atoms): 82 s on 8 vCPUs (AMD EPYC)."]}